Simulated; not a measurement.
{"formula": "Na2TbYSe4", "space_group": "P2/m", "property": "relaxed structure and formation energy", "method": {"name": "r²SCAN+rVV10", "program": "our DFT code"}, "notes": ["A learned potential took the relaxation's first steps, and DFT finished it. No distortion of lower symmetry was looked for, except any that an order of spins or orbitals brings, so the crystal may be unstable against one.", "The hull is built from a list of measured and predicted phases of these elements, in the same method. Most of those were relaxed by a learned potential and then loosely by DFT, which in a few left the potential's cell as it was.", "A label such as Na1 counts that element's sites, in the structure's order.", "The formation energy is relative to bcc Na, hcp Tb (taken without spin, though weak 5d moments would lower that metal by about 20 meV per atom in r²SCAN with 4f frozen), hcp Y (ferromagnetic in r²SCAN+rVV10, unlike the real metal; the moments lower that metal by about 40 meV per Y atom) and trigonal Se.", "Our list of phases has no other structure of this formula, so none was compared.", "Tb is calculated as trivalent, with its 4f electrons held in the core, so their moment and levels are left out. Its PAW file is pslibrary's, regenerated with an added f projector that was set by agreement with VASP.", "Holding 4f in the core leaves false steps in formation energy from one lanthanide to the next. The energy above the hull mostly cancels these steps. A frozen 4f shell overstates the lanthanides' contraction. In our r²SCAN tests against measured cells, insulators' volumes were typically 2% too large with Pr or Nd and 1 to 2% too small with Dy to Tm, against 0.5% too large with Y, La or Lu.", "The gap in r²SCAN+rVV10 is usually too narrow, but the 4f levels that are left out, above all Pr's and Tb's, can really lie inside a wide gap, and make the real one narrower still."], "structure": {"cell": {"a": 7.131, "b": 4.117, "c": 7.266, "beta": 109.08}, "sites": [["Na", "1a", 0, 0, 0], ["Na", "1e", 0.5, 0.5, 0], ["Tb", "1f", 0, 0.5, 0.5], ["Y", "1g", 0.5, 0, 0.5], ["Se", "2m", 0.245, 0, 0.7337], ["Se", "2n", 0.2561, 0.5, 0.2666]], "relaxed_in": "r²SCAN+rVV10", "before_relaxation": {"source": "a calculated one from the Alexandria database", "space_group": "P2/m", "cell": {"a": 7.198, "b": 4.157, "c": 7.407, "beta": 108.88}, "sites": [["Na", "1a", 0, 0, 0], ["Na", "1e", 0.5, 0.5, 0], ["Tb", "1f", 0, 0.5, 0.5], ["Y", "1g", 0.5, 0, 0.5], ["Se", "2m", 0.2439, 0, 0.7302], ["Se", "2n", 0.2574, 0.5, 0.27]]}}, "values": {"formation_energy_eV_per_atom": -1.995, "energy_above_hull_meV_per_atom": 0, "band_gap_eV": 2.18, "gap_is_direct": true, "least_direct_gap_eV": 2.18, "density_g_per_cm3": 5.02, "volume_Å3_per_atom": 25.2, "magnetic_order_without_4f_moments": "none", "dimensions_of_bonding": 3, "is_polar": false, "nearest_neighbours_Å": {"Y–Se": 2.86, "Tb–Se": 2.87, "Na–Se": 3.0}, "neighbours": {"Na1": "6 Se at 3.00 Å [NaSe₆ octahedron, angles 87 to 93°]", "Na2": "6 Se at 3.00 Å [NaSe₆ octahedron, angles 87 to 93°]", "Tb": "6 Se at 2.87 Å [TbSe₆ octahedron]", "Y": "6 Se (2 at 2.86 and 4 at 2.87 Å) [YSe₆ octahedron]", "Se1": "1 Y at 2.86 Å, 2 Tb at 2.87 Å and 3 Na at 3.00 Å", "Se2": "2 Y at 2.87 Å, 1 Tb at 2.87 Å and 3 Na at 3.00 Å"}, "lowest_mixture_of_other_formulas": [{"formula": "NaTbSe2", "space_group": "R-3m", "share_of_atoms": 0.5, "formation_energy_eV_per_atom": -1.994, "structure_is_from": "the Materials Project"}, {"formula": "NaYSe2", "space_group": "R-3m", "share_of_atoms": 0.5, "formation_energy_eV_per_atom": -1.995, "structure_is_from": "the Materials Project"}], "energy_above_that_mixture_meV_per_atom": 0}, "notes_on_the_results": {"notes": ["Through its 6 Se, Na1 shares edges with 6 Na, 4 Tb and 2 Y, and corners with 6 Y. Through its 6 Se, Na2 shares edges with 6 Na, 2 Tb and 4 Y, and corners with 6 Tb. Through its 6 Se, Tb shares edges with 6 Na, 2 Tb and 4 Y, and corners with 6 Na. Through its 6 Se, Y shares edges with 6 Na, 4 Tb and 2 Y, and corners with 6 Na.", "No moments survive from a start with parallel spins.", "The band gap is direct, at Γ. The conduction bands are as low at the zone-boundary point k = (0.5, 0.5, −0.5), to within 0.01 eV. Here k is in the reciprocal axes of the conventional cell."], "on_the_method": {"known_error": "On compounds with a large volume per atom in our tests, it missed measured formation enthalpies by 0.06 eV per atom and volumes by 1.7% on average. Its competing phases and elements may have used any of our builds. Put on one zero, their energies agreed within 0.13 meV per atom in nine of ten, but about one magnetic run in fifty ended in another state."}}, "run_times": {"relaxation_and_ground_state": ["The learned potential PET-OMat, first guess at the structure, which DFT may not use (8 atoms): 7 s on 4 vCPUs (AMD EPYC).", "Our DFT code, r²SCAN+rVV10 single point, 2 runs (8 atoms): 20 s (48 k-points, spin-polarised) and 30 s (200 k-points) on 4 vCPUs (Intel Xeon).", "Our DFT code, r²SCAN+rVV10 relaxation (8 atoms, 48 k-points, 6 steps): 17 s on 4 vCPUs (Intel Xeon).", "Our DFT code, r²SCAN+rVV10 single point with band energies (8 atoms, 54 k-points, bands at 114 k-points): 9 s on 16 vCPUs (Intel Xeon).", "Our DFT code, r²SCAN+rVV10 single point with band energies (8 atoms, 54 k-points, bands at 10 k-points): 11 s on 4 vCPUs (Intel Xeon).", "Together these used 8.1 vCPU-minutes."]}}